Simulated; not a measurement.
{"formula": "Cs2NbI5Br", "space_group": "I4mm", "property": "a calculation that gave no result", "of": {"calculation": "magnetocrystalline anisotropy", "settings": {"functional": "r2SCAN", "self-consistent": false}}, "method": {"name": "magnetocrystalline anisotropy, for the crystal as relaxed in r²SCAN+rVV10", "program": "dft"}, "notes": ["The remaining notes are on the crystal's structure and ground state.", "Without a U, the gap in r²SCAN+rVV10 of a compound with moments on an open d shell can be several times too narrow.", "r²SCAN+rVV10 can choose the wrong magnetic order, or give one to a crystal that really has none."], "structure": {"cell": {"a": 8.286, "c": 10.782}, "sites": [["Cs", "4b", 0, 0.5, 0], ["Nb", "2a", 0, 0, 0.2457], ["I", "2a", 0, 0, 0.503], ["I", "8c", 0.2419, 0.2419, 0.2501], ["Br", "2a", 0, 0, 0.0112]], "relaxed_in": "r²SCAN+rVV10", "starting_structure": "a calculated one from the Alexandria database"}, "ground_state": {"method": "r²SCAN+rVV10", "program": "dft", "energy_above_hull_meV_per_atom": 0, "magnetic_order": "antiferromagnetic"}, "notes_on_the_results": {"notes": ["The anisotropy is not settled, since the spins' response to spin–orbit coupling could not be solved in second variation. Self-consistent runs, which don't need that response, weren't made."]}, "run_times": {"this_calculation": ["r²SCAN single point with force-theorem magnetic anisotropy, stopped by an error (18 atoms, 32 k-points, spin-polarised): 3.8 min on 16 vCPUs (Intel Xeon).", "r²SCAN single point (18 atoms, 32 k-points, spin-polarised): 43 s on 16 vCPUs (Intel Xeon).", "pymatgen, Ewald sums of magnetic dipoles: 1 s on 4 vCPUs (AMD EPYC).", "Together these used 73 vCPU-minutes."]}}